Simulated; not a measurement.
{"formula": "Ta4Mo", "space_group": "I4/m", "property": "optical response and colour of a metal", "method": {"name": "r²SCAN", "program": "dft", "known_error": "In our tests on 21 metals, its reflectance near 633 nm missed the measured one by 4 percentage points in the median, but by 19 to 28 in copper, TiN and AuAl₂, and in an earlier test by 38 in VN."}, "notes": ["The spectrum is that of independent particles, without local fields or spin–orbit coupling. The free electrons' damping isn't calculated, but taken as 0.1 eV. The transitions between bands are smeared by 0.1 eV, and their lifetimes, which would smooth peaks and dips, are left out.", "A reflectance is a flat surface's at normal incidence, and the colour is that of its mirror reflection in daylight. They and ε are means over polarisations. The film is free-standing and has that mean ε, and the sunlight is AM1.5G. The sphere is far smaller than the wavelength, and a value for a range is a mean over photon energy. The dip is the lowest clear local minimum from 390 to 750 nm, and its place is only rough.", "The lowest plasmon is taken as the first energy at which ε₁ rises through zero with an ε₂ under 2, or under 5 if that zero is sharp. The strongest peak of energy loss can lie far higher. Over 8 eV ε₁ often grazes zero, so the plasmon can be many eV wide, and another zero could have counted. Its energy hasn't been tested against measurement."], "values": {"unscreened_plasma_energy_of_free_electrons_eV": 6.12, "least_unscreened_plasma_energy_over_polarisations_eV": 5.47, "polarisation_of_plasmon_and_onset": "along c", "lowest_plasmon_eV": 9.72, "interband_onset_eV": null, "reflectance_percent": {"450 nm": 48, "550 nm": 50, "633 nm": 51, "650 nm": 52}, "permittivity_at_633_nm": {"ε1": -0.4, "ε2": 17}, "dip_in_reflectance": {"wavelength_nm": 450, "reflectance_percent": 48}, "interband_ε2": {"0.5 eV": 93, "0.75 eV": 47, "1 eV": 38, "1.25 eV": 24, "1.5 eV": 17, "2 eV": 17, "3 eV": 19, "5 eV": 16}, "plasmonic_quality_−ε1/ε2_at_633_nm": 0.02, "colour_CIELAB": {"L*": 76, "a*": 1, "b*": 2, "C*": 2}, "sunlight_absorbed_by_an_opaque_piece_percent": 36, "daylight_through_a_10_nm_film_percent": 25, "width_of_hyperbolic_range_eV": 0.0, "absorption_of_a_small_sphere_in_water_um2_per_um3": {"400 to 700 nm": 13, "700 to 1350 nm": 5.1}, "mean_interband_ε2_from_800_to_2500_nm": 38}, "structure": {"cell": {"a": 7.354, "c": 3.241}, "sites": [["Ta", "8h", 0.2094, 0.4081, 0], ["Mo", "2a", 0, 0, 0]], "relaxed_in": "r²SCAN", "starting_structure": "a calculated one from the Alexandria database"}, "ground_state": {"method": "r²SCAN", "program": "dft", "energy_above_hull_meV_per_atom": 0, "magnetic_order": "none"}, "notes_on_the_results": {"notes": ["The free electrons' plasma energy is 6.12 eV (5.5 across c and 7.2 along c). The plasmon is given for light polarised along c, where the crystal conducts best. That polarisation's ε₁ first rises through zero at 2.03 eV, but with an ε₂ of 16 that is too damped to count as a plasmon. The lowest zero that is sharp, or has little loss, is the plasmon at 9.72 eV.", "Up to 8 eV, the mean ε₂ of the transitions between bands has local peaks of 19 at 3.2 eV and 17 at 5.2 eV. For light polarised along c, the ε₂ of the transitions between bands is already over 1 at 0.3 eV, the lowest energy that is looked at, so no onset is given. A clear window, in which it stays under 1 just above the plasmon, is looked for only where the plasmon lies under 5 eV.", "The absorption of a small sphere of it in water has no strong, clear peak between 0.5 and 5 eV, but rises to 30 μm² per μm³ by 5 eV. The sphere's plasmon needs ε₁ near −3.5 and a small ε₂.", "From 4.40 eV to 4.68 eV, ε₁ is negative for one polarisation and positive for another, and that is the widest of several such stretches. But to count as hyperbolic it has to be larger in size than ε₂ in both, and no such range is 0.05 eV wide. Within that stretch it comes nearest at 4.57 eV, where ε is 0.87 + 14i across c and −0.77 + 13i along c."]}, "run_times": {"this_property": ["r²SCAN single point with independent-particle optics (5 atoms, 648 k-points, 52 empty bands): 2.5 min on 4 vCPUs (AMD EPYC)."]}}